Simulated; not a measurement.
{"material": "Nb₄N₅ on H-terminated diamond(001)", "family": "contacts to diamond", "design": {"semiconductor": "diamond", "face": "(001)", "contact": "Nb4N5", "termination": "H"}, "name": "Nb₄N₅ on H-terminated diamond(001)", "semiconductor": "diamond", "semiconductor_face": "(001)", "contact": "Nb4N5", "contact_structure": "relaxed from COD 1539323", "contact_space_group": "I4/m", "spin": "none, so any magnetic order is left out", "terminating_element": "H", "segregated_element": null, "method": "Periodic cells of alternating semiconductor and contact, each with two interfaces and its own orientation of the contact, which takes the strain. The learned potential PET-MAD chose each cell's endings and arrangement. Our DFT code then relaxed all but the semiconductor's middle in r²SCAN (PAW, 480 eV). A barrier joins r²SCAN's Fermi level to the bulk's HSE06 band edges through the electrostatic potential in that middle, with spin–orbit coupling in the valence edge. It and the interface energy are means of the cell's two interfaces. The interface energy is against the bulk semiconductor and the strained contact, whose strain energy is the learned potential's, at the chemical potentials given, which are in the middle of any range that is left free, and against the pure element for any added atoms. That with no reservoir has each cell at the potentials that favour it least, of those that the two crystals allow. A relaxation has settled once its forces are under 0.12 eV/Å and the next step promises under 0.03 eV, or once they are under 0.35 eV/Å and two steps have gained under 0.03 eV.", "check_against_measurements": {"summary": "This method failed its comparison with measurements on such contacts. Against published hole barriers of 38 contacts on bare or terminated diamond, it was 0.62 eV off (root mean square), and 0.31 eV too high on average. The difference between two contacts or terminations was 0.66 eV off, which ties with the 0.67 eV of predicting none. Compounds and interface energies are unchecked. That comparison came before terminated faces were made to keep their order, and a rerun of most of those cases was no better. The calculated gap is 5.30 eV, against a measured 5.47 (as quoted by Baumann and Nemanich, Journal of Applied Physics 83, 2072, 1998). So these values are this method's, and aren't known to be a real contact's.", "properties": {}}, "notes": ["with one cell, the barrier is that of the arrangement found, and another search could give a different one", "every interface is clean and at 0 K; the search lets the outer 3 to 4 Å of each crystal mix, which for a reactive metal can take up most or all of the contact, as that may be only 11 Å thick", "the search is short and can miss the lowest arrangement, and the barriers have no image lowering or band bending", "the k-mesh is shifted to leave out the zone's centre, so states at a band's very edge aren't sampled; a negative barrier means that the Fermi level lies in the band, and its size is rough", "VASP supplied the band edges' small steps from the k-mesh to the true extrema, and the spin–orbit shift", "each face has one terminating atom for each of its outer atoms, and the search favoured arrangements that keep that layer on it under the contact"], "electron_barrier_eV": 4.18, "hole_barrier_eV": 1.11, "hse06_band_gap_eV": 5.3, "interface_energy_J_per_m2": 1.6, "interface_energy_with_no_reservoir_J_per_m2": 1.6, "values_are": "means over the cells", "cells_without_a_result": 0, "barrier_standard_error_eV": 0.14, "barrier_standard_error_is": "from the 0.14 eV by which such a contact's cells usually scatter", "chemical_potentials_against_the_elements_eV": {"C": 0.0, "Nb": -1.39, "N": -1.11}, "cells": [{"contact_face": "(001)", "contact_strains_percent": [3.5, 3.5], "area_angstrom2": 50.7, "formula": "C184H16N35Nb28", "electron_barrier_eV": 4.18, "hole_barrier_eV": 1.11, "interface_energy_J_per_m2": 1.6, "k_mesh": [4, 4, 1], "largest_force_eV_per_angstrom": 0.266, "relaxation_settled": true, "thickest_mixed_layer_angstrom": 0.0, "contact_atoms": 63, "contact_atoms_over_3.6_angstrom_from_the_semiconductors": 62, "structure_from_the_learned_potential": {"lattice_angstrom": [[5.035, 5.035, 0.0], [-5.035, 5.035, 0.0], [-0.844, -1.722, 39.064]], "species": ["N", "N", "N", "N", "Nb", "Nb", "Nb", "Nb", "N", "Nb", "Nb", "Nb", "Nb", "N", "N", "N", "N", "N", "H", "H", "H", "H", "H", "H", "H", "H", "C", "C", "C", "C", "C", "C", "C", "C", "C", "C", "C", "C", "C", "C", "C", "C", "C", "C", "C", "C", "C", "C", "C", "C", "C", "C", "C", "C", "C", "C", "C", "C", "C", "C", "C", "C", "C", "C", "C", "C", "C", "C", "C", "C", "C", "C", "C", "C", "C", "C", "C", "C", "C", "C", "C", "C", "C", "C", "C", "C", "C", "C", "C", "C", "C", "C", "C", "C", "C", "C", "C", "C", "C", "C", "C", "C", "C", "C", "C", "C", "C", "C", "C", "C", "C", "C", "C", "C", "C", "C", "C", "C", "C", "C", "C", "C", "C", "C", "C", "C", "C", "C", "C", "C", "C", "C", "C", "C", "C", "C", "C", "C", "C", "C", "C", "C", "C", "C", "C", "C", "C", "C", "C", "C", "C", "C", "C", "C", "C", "C", "C", "C", "C", "C", "C", "C", "C", "C", "C", "C", "C", "C", "C", "C", "C", "C", "C", "C", "C", "C", "C", "C", "C", "C", "C", "C", "C", "C", "C", "C", "C", "C", "C", "C", "C", "C", "C", "C", "C", "C", "C", "C", "C", "C", "C", "C", "C", "C", "C", "C", "C", "C", "C", "C", "H", "H", "H", "H", "H", "H", "H", "H", "N", "N", "N", "N", "N", "Nb", "Nb", "Nb", "Nb", "N", "Nb", "Nb", "Nb", "Nb", "N", "N", "N", "N", "N", "N", "Nb", "Nb", "N", "N", "Nb", "Nb", "N", "N", "N", "Nb", "Nb", "N", "N", "Nb", "Nb", "N", "N", "N", "Nb", "Nb", "N", "N", "Nb", "Nb", "N"], "cartesian_positions_angstrom": [[-2.363, 5.062, -15.319], [-0.268, 0.906, -15.32], [1.712, 6.982, -15.317], [0.694, 4.031, -15.307], [0.555, 8.885, -15.337], [1.838, 2.121, -15.317], [2.789, 4.846, -15.31], [-0.387, 6.154, -15.308], [-1.318, 8.017, -15.35], [-2.333, 5.166, -13.391], [-0.269, 0.752, -13.387], [1.853, 7.176, -13.395], [0.494, 3.836, -13.38], [2.704, 5.246, -13.248], [-0.26, 5.788, -13.227], [-1.335, 3.015, -13.175], [0.827, 9.08, -13.165], [1.55, 1.921, -13.16], [2.521, 3.795, -10.719], [0.006, 1.24, -10.724], [0.008, 3.785, -10.719], [-2.507, 6.286, -10.716], [0.009, 6.278, -10.715], [2.517, 6.279, -10.714], [-2.518, 3.78, -10.71], [0.002, 8.823, -10.717], [2.52, 4.232, -9.717], [-0.0, 0.805, -9.71], [0.007, 5.85, -9.711], [-2.513, 5.846, -9.709], [-0.002, 9.262, -9.717], [0.005, 4.236, -9.713], [-2.52, 4.231, -9.71], [2.519, 5.847, -9.706], [3.778, 6.201, -8.902], [-3.776, 6.199, -8.904], [1.263, 3.87, -8.901], [1.262, 6.203, -8.9], [-1.254, 6.203, -8.902], [-3.778, 3.869, -8.897], [-1.258, 3.87, -8.905], [3.778, 3.87, -8.898], [1.257, 2.516, -8.093], [-1.253, 2.518, -8.091], [1.261, 7.548, -8.088], [-1.258, 7.552, -8.087], [3.777, 5.036, -7.911], [1.262, 5.038, -7.908], [-3.777, 5.038, -7.912], [-1.26, 5.038, -7.915], [0.002, 7.552, -7.166], [2.524, 7.553, -7.163], [-2.518, 7.553, -7.164], [0.003, 2.516, -7.162], [2.522, 5.037, -7.061], [-0.003, 5.038, -7.062], [-2.518, 5.038, -7.068], [5.036, 5.034, -7.062], [0.002, 6.312, -6.221], [2.518, 6.306, -6.221], [0.0, 3.763, -6.224], [2.517, 3.764, -6.224], [-2.517, 6.305, -6.228], [-2.517, 3.766, -6.229], [0.003, 8.796, -6.226], [0.003, 1.275, -6.221], [-1.26, 6.306, -5.339], [-1.261, 3.76, -5.34], [-1.259, 1.275, -5.335], [1.264, 1.273, -5.336], [1.26, 3.767, -5.335], [1.261, 6.306, -5.333], [1.262, 8.801, -5.337], [-1.259, 8.795, -5.335], [-1.26, 5.034, -4.457], [3.777, 5.035, -4.457], [1.259, 5.037, -4.449], [-1.257, 2.52, -4.444], [-3.774, 5.038, -4.45], [-1.258, 7.548, -4.441], [1.257, 2.518, -4.444], [1.257, 7.554, -4.444], [0.0, 0.0, -3.561], [0.0, 2.518, -3.561], [-2.518, 2.518, -3.561], [-2.518, 5.036, -3.561], [2.518, 2.518, -3.561], [2.518, 5.036, -3.561], [0.0, 5.036, -3.561], [0.0, 7.553, -3.561], [0.0, 1.259, -2.67], [0.0, 3.777, -2.67], [-2.518, 3.777, -2.67], [-2.518, 6.294, -2.67], [2.518, 3.777, -2.67], [2.518, 6.294, -2.67], [0.0, 6.294, -2.67], [0.0, 8.812, -2.67], [-3.777, 3.777, -1.78], [1.259, 1.259, -1.78], [-1.259, 1.259, -1.78], [-1.259, 3.777, -1.78], [-1.259, 6.294, -1.78], [3.777, 3.777, -1.78], [1.259, 3.777, -1.78], [1.259, 6.294, -1.78], [-3.777, 5.036, -0.89], [1.259, 2.518, -0.89], [-1.259, 2.518, -0.89], [-1.259, 5.036, -0.89], [-1.259, 7.553, -0.89], [3.777, 5.036, -0.89], [1.259, 5.036, -0.89], [1.259, 7.553, -0.89], [-2.518, 2.518, 0.0], [-2.518, 5.036, 0.0], [0.0, 0.0, 0.0], [0.0, 2.518, 0.0], [0.0, 5.036, 0.0], [0.0, 7.553, 0.0], [2.518, 2.518, 0.0], [2.518, 5.036, 0.0], [-2.518, 3.777, 0.89], [-2.518, 6.294, 0.89], [0.0, 1.259, 0.89], [0.0, 3.777, 0.89], [0.0, 6.294, 0.89], [0.0, 8.812, 0.89], [2.518, 3.777, 0.89], [2.518, 6.294, 0.89], [-1.259, 1.259, 1.78], [-1.259, 3.777, 1.78], [-3.777, 3.777, 1.78], [1.259, 1.259, 1.78], [1.259, 3.777, 1.78], [1.259, 6.294, 1.78], [-1.259, 6.294, 1.78], [3.777, 3.777, 1.78], [-1.259, 2.518, 2.67], [-1.259, 5.036, 2.67], [-3.777, 5.036, 2.67], [1.259, 2.518, 2.67], [1.259, 5.036, 2.67], [1.259, 7.553, 2.67], [-1.259, 7.553, 2.67], [3.777, 5.036, 2.67], [0.0, 0.0, 3.561], [0.0, 2.518, 3.561], [-2.518, 2.518, 3.561], [-2.518, 5.036, 3.561], [2.518, 2.518, 3.561], [2.518, 5.036, 3.561], [0.0, 5.036, 3.561], [0.0, 7.553, 3.561], [-2.517, 6.295, 4.44], [2.52, 6.293, 4.443], [-2.516, 3.777, 4.442], [2.517, 3.775, 4.445], [0.001, 6.296, 4.456], [-0.0, 3.778, 4.456], [0.001, 1.258, 4.454], [-0.002, 8.811, 4.452], [1.276, 6.296, 5.338], [-3.759, 6.303, 5.338], [-1.276, 6.296, 5.34], [-3.762, 3.778, 5.332], [1.272, 3.781, 5.34], [3.764, 6.295, 5.337], [-1.274, 3.784, 5.336], [3.764, 3.782, 5.339], [1.273, 2.524, 6.226], [-1.272, 5.039, 6.224], [-1.274, 7.559, 6.226], [1.274, 5.037, 6.228], [1.272, 7.555, 6.225], [-1.274, 2.522, 6.225], [-3.758, 5.038, 6.223], [3.758, 5.039, 6.227], [-0.002, 5.041, 7.062], [0.0, 7.555, 7.062], [0.002, 2.525, 7.064], [-5.037, 5.035, 7.063], [-2.52, 2.521, 7.17], [-2.52, 7.562, 7.166], [-2.513, 5.039, 7.169], [2.517, 5.037, 7.17], [-0.001, 3.785, 7.916], [-0.002, 6.298, 7.914], [0.0, 8.811, 7.915], [0.002, 1.264, 7.914], [-2.518, 3.781, 8.09], [2.514, 6.293, 8.093], [2.515, 3.782, 8.097], [-2.519, 6.301, 8.094], [-1.166, 6.304, 8.901], [-1.166, 3.781, 8.907], [-1.167, 8.816, 8.902], [1.164, 6.3, 8.903], [1.165, 8.818, 8.904], [1.162, 3.783, 8.906], [-1.169, 1.262, 8.903], [1.166, 1.263, 8.904], [0.803, 7.556, 9.708], [-0.803, 2.52, 9.709], [0.802, 5.042, 9.711], [4.227, 5.038, 9.708], [-0.814, 5.046, 9.711], [-0.813, 7.562, 9.715], [0.811, 2.522, 9.71], [-4.226, 5.04, 9.716], [1.232, 7.551, 10.718], [-1.25, 5.051, 10.714], [-1.251, 2.518, 10.71], [1.243, 5.04, 10.722], [3.781, 5.05, 10.716], [-1.246, 7.562, 10.72], [-3.793, 5.04, 10.718], [1.249, 2.507, 10.716], [-1.116, 4.177, 13.161], [1.801, 3.452, 13.174], [2.928, 6.331, 13.172], [-4.37, 5.214, 13.234], [0.102, 7.304, 13.264], [3.749, 4.503, 13.386], [-3.005, 3.159, 13.406], [0.625, 5.241, 13.391], [-0.039, 2.268, 13.401], [-2.168, 6.301, 15.357], [-4.032, 5.378, 15.318], [-0.31, 7.221, 15.314], [2.001, 3.149, 15.318], [-1.288, 4.423, 15.344], [3.92, 4.283, 15.315], [-3.205, 3.285, 15.33], [0.796, 5.25, 15.328], [-0.096, 2.316, 15.332], [-0.054, 7.422, 17.439], [-1.052, 4.198, 17.458], [3.757, 4.358, 17.454], [-0.236, 2.146, 17.446], [2.877, 6.299, 17.449], [1.761, 3.37, 17.438], [-3.046, 3.205, 17.462], [0.958, 5.418, 17.449], [-4.261, 5.184, 17.445], [-0.09, 2.343, 19.534], [3.95, 4.234, 19.539], [-1.264, 4.414, 19.538], [-0.274, 7.196, 19.533], [-2.164, 6.304, 19.535], [-3.233, 3.334, 19.541], [1.976, 3.167, 19.532], [-4.053, 5.402, 19.537], [0.812, 5.23, 19.532], [-0.049, 7.417, 21.615], [-1.04, 4.2, 21.629], [3.75, 4.386, 21.621], [-0.219, 2.152, 21.618], [2.874, 6.304, 21.623], [1.759, 3.366, 21.63], [-3.037, 3.197, 21.628], [0.932, 5.408, 21.616], [-4.267, 5.192, 21.628]]}, "structure_relaxed_in_r2scan": {"lattice_angstrom": [[5.035, 5.035, 0.0], [-5.035, 5.035, 0.0], [-0.883, -1.669, 39.354]], "species": ["N", "N", "N", "N", "Nb", "Nb", "Nb", "Nb", "N", "Nb", "Nb", "Nb", "Nb", "N", "N", "N", "N", "N", "H", "H", "H", "H", "H", "H", "H", "H", "C", "C", "C", "C", "C", "C", "C", "C", "C", "C", "C", "C", "C", "C", "C", "C", "C", "C", "C", "C", "C", "C", "C", "C", "C", "C", "C", "C", "C", "C", "C", "C", "C", "C", "C", "C", "C", "C", "C", "C", "C", "C", "C", "C", "C", "C", "C", "C", "C", "C", "C", "C", "C", "C", "C", "C", "C", "C", "C", "C", "C", "C", "C", "C", "C", "C", "C", "C", "C", "C", "C", "C", "C", "C", "C", "C", "C", "C", "C", "C", "C", "C", "C", "C", "C", "C", "C", "C", "C", "C", "C", "C", "C", "C", "C", "C", "C", "C", "C", "C", "C", "C", "C", "C", "C", "C", "C", "C", "C", "C", "C", "C", "C", "C", "C", "C", "C", "C", "C", "C", "C", "C", "C", "C", "C", "C", "C", "C", "C", "C", "C", "C", "C", "C", "C", "C", "C", "C", "C", "C", "C", "C", "C", "C", "C", "C", "C", "C", "C", "C", "C", "C", "C", "C", "C", "C", "C", "C", "C", "C", "C", "C", "C", "C", "C", "C", "C", "C", "C", "C", "C", "C", "C", "C", "C", "C", "C", "C", "C", "C", "C", "C", "C", "C", "H", "H", "H", "H", "H", "H", "H", "H", "N", "N", "N", "N", "N", "Nb", "Nb", "Nb", "Nb", "N", "Nb", "Nb", "Nb", "Nb", "N", "N", "N", "N", "N", "N", "Nb", "Nb", "N", "N", "Nb", "Nb", "N", "N", "N", "Nb", "Nb", "N", "N", "Nb", "Nb", "N", "N", "N", "Nb", "Nb", "N", "N", "Nb", "Nb", "N"], "cartesian_positions_angstrom": [[-2.362, 4.998, -15.501], [-0.228, 0.844, -15.484], [1.679, 6.912, -15.481], [0.74, 3.97, -15.454], [0.605, 8.867, -15.45], [1.869, 2.036, -15.45], [2.848, 4.784, -15.429], [-0.423, 6.106, -15.407], [-1.289, 7.967, -15.494], [-2.326, 5.022, -13.519], [-0.249, 0.713, -13.5], [1.835, 7.171, -13.524], [0.524, 3.771, -13.507], [2.669, 5.179, -13.432], [-0.153, 5.75, -13.393], [-1.304, 2.941, -13.28], [0.759, 9.03, -13.26], [1.583, 1.845, -13.312], [2.526, 3.804, -10.74], [0.001, 1.251, -10.728], [-0.005, 3.791, -10.729], [-2.517, 6.288, -10.728], [-0.008, 6.268, -10.737], [2.519, 6.262, -10.73], [-2.516, 3.786, -10.724], [-0.007, 8.829, -10.737], [2.519, 4.221, -9.728], [-0.002, 0.805, -9.722], [-0.002, 5.849, -9.727], [-2.516, 5.848, -9.725], [-0.001, 9.255, -9.731], [0.001, 4.229, -9.721], [-2.518, 4.224, -9.719], [2.516, 5.841, -9.719], [3.776, 6.203, -8.913], [-3.777, 6.204, -8.914], [1.26, 3.869, -8.916], [1.256, 6.204, -8.913], [-1.258, 6.205, -8.911], [-3.78, 3.87, -8.914], [-1.257, 3.867, -8.912], [3.777, 3.868, -8.916], [1.258, 2.52, -8.108], [-1.259, 2.518, -8.106], [1.256, 7.555, -8.108], [-1.26, 7.556, -8.108], [3.781, 5.034, -7.92], [1.259, 5.036, -7.922], [-3.774, 5.036, -7.923], [-1.257, 5.036, -7.921], [-0.002, 7.555, -7.179], [2.516, 7.555, -7.182], [-2.518, 7.552, -7.18], [-0.0, 2.518, -7.178], [2.519, 5.036, -7.073], [0.002, 5.037, -7.07], [-2.516, 5.036, -7.072], [5.04, 5.036, -7.071], [-0.001, 6.31, -6.23], [2.519, 6.31, -6.233], [0.001, 3.764, -6.23], [2.516, 3.762, -6.233], [-2.52, 6.308, -6.232], [-2.518, 3.763, -6.233], [0.0, 8.799, -6.231], [-0.002, 1.272, -6.233], [-1.262, 6.31, -5.341], [-1.26, 3.765, -5.342], [-1.259, 1.274, -5.341], [1.256, 1.273, -5.342], [1.26, 3.762, -5.339], [1.261, 6.309, -5.34], [1.26, 8.796, -5.342], [-1.26, 8.799, -5.343], [-1.258, 5.037, -4.455], [3.777, 5.036, -4.456], [1.258, 5.036, -4.454], [-1.259, 2.52, -4.447], [-3.777, 5.035, -4.457], [-1.259, 7.555, -4.446], [1.259, 2.516, -4.446], [1.259, 7.554, -4.445], [0.0, 0.0, -3.561], [0.0, 2.518, -3.561], [-2.518, 2.518, -3.561], [-2.518, 5.036, -3.561], [2.518, 2.518, -3.561], [2.518, 5.036, -3.561], [0.0, 5.036, -3.561], [0.0, 7.553, -3.561], [0.0, 1.259, -2.67], [0.0, 3.777, -2.67], [-2.518, 3.777, -2.67], [-2.518, 6.294, -2.67], [2.518, 3.777, -2.67], [2.518, 6.294, -2.67], [0.0, 6.294, -2.67], [0.0, 8.812, -2.67], [-3.777, 3.777, -1.78], [1.259, 1.259, -1.78], [-1.259, 1.259, -1.78], [-1.259, 3.777, -1.78], [-1.259, 6.294, -1.78], [3.777, 3.777, -1.78], [1.259, 3.777, -1.78], [1.259, 6.294, -1.78], [-3.777, 5.036, -0.89], [1.259, 2.518, -0.89], [-1.259, 2.518, -0.89], [-1.259, 5.036, -0.89], [-1.259, 7.553, -0.89], [3.777, 5.036, -0.89], [1.259, 5.036, -0.89], [1.259, 7.553, -0.89], [-2.518, 2.518, 0.0], [-2.518, 5.036, 0.0], [0.0, 0.0, 0.0], [0.0, 2.518, 0.0], [0.0, 5.036, 0.0], [0.0, 7.553, 0.0], [2.518, 2.518, 0.0], [2.518, 5.036, 0.0], [-2.518, 3.777, 0.89], [-2.518, 6.294, 0.89], [0.0, 1.259, 0.89], [0.0, 3.777, 0.89], [0.0, 6.294, 0.89], [0.0, 8.812, 0.89], [2.518, 3.777, 0.89], [2.518, 6.294, 0.89], [-1.259, 1.259, 1.78], [-1.259, 3.777, 1.78], [-3.777, 3.777, 1.78], [1.259, 1.259, 1.78], [1.259, 3.777, 1.78], [1.259, 6.294, 1.78], [-1.259, 6.294, 1.78], [3.777, 3.777, 1.78], [-1.259, 2.518, 2.67], [-1.259, 5.036, 2.67], [-3.777, 5.036, 2.67], [1.259, 2.518, 2.67], [1.259, 5.036, 2.67], [1.259, 7.553, 2.67], [-1.259, 7.553, 2.67], [3.777, 5.036, 2.67], [0.0, 0.0, 3.561], [0.0, 2.518, 3.561], [-2.518, 2.518, 3.561], [-2.518, 5.036, 3.561], [2.518, 2.518, 3.561], [2.518, 5.036, 3.561], [0.0, 5.036, 3.561], [0.0, 7.553, 3.561], [-2.516, 6.295, 4.446], [2.516, 6.294, 4.447], [-2.518, 3.776, 4.446], [2.517, 3.776, 4.448], [0.0, 6.295, 4.458], [0.001, 3.777, 4.457], [-0.001, 1.258, 4.455], [-0.001, 8.812, 4.456], [1.273, 6.295, 5.345], [-3.762, 6.295, 5.34], [-1.274, 6.295, 5.344], [-3.763, 3.778, 5.34], [1.274, 3.78, 5.344], [3.762, 6.299, 5.341], [-1.274, 3.777, 5.342], [3.762, 3.775, 5.343], [1.278, 2.518, 6.231], [-1.271, 5.035, 6.233], [-1.274, 7.553, 6.232], [1.273, 5.037, 6.233], [1.273, 7.556, 6.232], [-1.272, 2.52, 6.233], [-3.762, 5.036, 6.23], [3.759, 5.038, 6.23], [0.002, 5.041, 7.071], [-0.001, 7.556, 7.07], [0.003, 2.525, 7.07], [-5.035, 5.04, 7.069], [-2.516, 2.52, 7.179], [-2.515, 7.552, 7.182], [-2.518, 5.036, 7.177], [2.515, 5.036, 7.18], [0.0, 3.784, 7.922], [-0.001, 6.299, 7.921], [-0.002, 8.815, 7.922], [-0.001, 1.265, 7.92], [-2.514, 3.778, 8.107], [2.52, 6.296, 8.105], [2.52, 3.777, 8.106], [-2.516, 6.292, 8.108], [-1.166, 6.292, 8.915], [-1.166, 3.782, 8.915], [-1.169, 8.811, 8.917], [1.169, 6.3, 8.911], [1.17, 8.816, 8.911], [1.17, 3.776, 8.912], [-1.168, 1.262, 8.916], [1.168, 1.261, 8.912], [0.81, 7.558, 9.72], [-0.814, 2.521, 9.724], [0.808, 5.039, 9.715], [4.228, 5.035, 9.72], [-0.815, 5.038, 9.733], [-0.81, 7.552, 9.724], [0.809, 2.518, 9.722], [-4.223, 5.038, 9.723], [1.233, 7.555, 10.732], [-1.246, 5.038, 10.737], [-1.255, 2.518, 10.728], [1.251, 5.035, 10.722], [3.788, 5.041, 10.727], [-1.225, 7.55, 10.736], [-3.805, 5.044, 10.734], [1.248, 2.516, 10.725], [-1.134, 4.249, 13.215], [1.762, 3.454, 13.314], [2.873, 6.306, 13.254], [-4.388, 5.146, 13.374], [0.071, 7.351, 13.388], [3.72, 4.495, 13.481], [-2.97, 3.172, 13.496], [0.593, 5.243, 13.466], [-0.14, 2.285, 13.5], [-2.182, 6.277, 15.469], [-4.046, 5.414, 15.397], [-0.328, 7.183, 15.386], [1.97, 3.116, 15.425], [-1.279, 4.383, 15.419], [3.892, 4.264, 15.426], [-3.244, 3.318, 15.454], [0.756, 5.221, 15.465], [-0.112, 2.322, 15.466], [-0.085, 7.436, 17.535], [-1.07, 4.182, 17.577], [3.725, 4.354, 17.555], [-0.24, 2.156, 17.564], [2.856, 6.291, 17.574], [1.729, 3.368, 17.567], [-3.064, 3.174, 17.602], [0.915, 5.419, 17.564], [-4.291, 5.16, 17.551], [-0.119, 2.34, 19.672], [3.925, 4.215, 19.656], [-1.322, 4.387, 19.679], [-0.271, 7.176, 19.638], [-2.186, 6.3, 19.661], [-3.272, 3.328, 19.667], [1.954, 3.178, 19.679], [-4.095, 5.414, 19.651], [0.767, 5.215, 19.662], [-0.079, 7.411, 21.749], [-1.04, 4.185, 21.789], [3.732, 4.353, 21.771], [-0.253, 2.135, 21.758], [2.855, 6.298, 21.752], [1.718, 3.361, 21.779], [-3.079, 3.204, 21.763], [0.933, 5.416, 21.736], [-4.296, 5.176, 21.755]]}}], "run_times": ["structure search with the learned potential PET-MAD, 3 runs (176 to 263 atoms): 1,286 to 2,515 s each on 16 vCPUs (AMD EPYC).", "r²SCAN relaxation in our DFT code (263 atoms): 483 s on 16 vCPUs (AMD EPYC).", "r²SCAN single point in our DFT code (263 atoms): 624 s on 16 vCPUs (AMD EPYC)."]}